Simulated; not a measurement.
{"formula": "Sr3Ti2O7", "space_group": "I4/mmm", "property": "relaxed structure and ground state", "method": {"name": "optB88-vdW", "program": "VASP 6.6.1", "in_general": "The crystal is relaxed with density functional theory in VASP, a plane-wave PAW code, using optB88-vdW, a nonlocal van der Waals functional, with spin. DFT starts from a learned potential's guess (PET-MAD or PET-OMat) where that lies near the starting structure, and from the starting structure too where the guess goes far. A few collinear magnetic orders are tried wherever a moment survives, and the relaxation keeps the starting symmetry unless such an order lowers it. All this is at 0 K, for perfectly ordered crystals, without zero-point energy, spin–orbit coupling or a Hubbard U. VASP gives the energies, forces and stresses, and our own optimiser moves the atoms and the cell, with the stress corrected for the finite cutoff."}, "structure": {"cell": {"a": 3.914, "c": 20.407}, "sites": [["Sr", "2a", 0, 0, 0], ["Sr", "4e", 0, 0, 0.1845], ["Ti", "4e", 0, 0, 0.4024], ["O", "2b", 0, 0, 0.5], ["O", "4e", 0, 0, 0.306], ["O", "8g", 0, 0.5, 0.0961]], "relaxed_in": "optB88-vdW", "starting_structure": "a measured one from the Crystallography Open Database", "before_relaxation": {"space_group": "I4/mmm", "cell": {"a": 3.899, "c": 20.4}, "sites": [["Sr", "2a", 0, 0, 0], ["Sr", "4e", 0, 0, 0.185], ["Ti", "4e", 0, 0, 0.405], ["O", "2b", 0, 0, 0.5], ["O", "4e", 0, 0, 0.31], ["O", "8g", 0, 0.5, 0.095]]}}, "values": {"volume_Å3_per_atom": 13.03, "density_g_per_cm3": 5.0, "formation_energy_eV_per_atom": -3.428, "band_gap_eV": 1.94, "least_direct_gap_eV": 2.2, "magnetic_order": "none"}, "measured": ["Measured at an unlisted temperature: a = 3.899 Å and c = 20.400 Å (Roczniki Chemii 33, 239, 1959; COD 1530317). The relaxed volume is 0.8% larger. In the measured cell, the relaxed fractional coordinates put every atom within 0.09 Å of its measured place."], "notes_on_the_results": {"notes": ["Relaxed Sr₃Ti₂O₇: space group I4/mmm, 12 atoms in the primitive cell, 13.03 Å³ per atom, 5.00 g/cm³", "Neighbours: Sr1 has 12 O at 2.77 Å [SrO₁₂ cuboctahedron]. Sr2 has 9 O (1 at 2.48, 4 at 2.66 and 4 at 2.77 Å). Ti has 6 O (4 at 1.96, 1 at 1.97 and 1 at 1.99 Å) [TiO₆ octahedron]. O1 has 2 Ti at 1.99 Å (180° apart) and 4 Sr at 2.77 Å. O2 has 1 Ti at 1.97 Å and 5 Sr (1 at 2.48 and 4 at 2.77 Å). O3 has 2 Ti at 1.96 Å (178° apart) and 4 Sr (2 at 2.66 and 2 at 2.77 Å). The shortest Sr–Ti distance is 3.29 Å, Sr–Sr 3.76 Å and Ti–Ti 3.91 Å.", "Formation energy: −3.428 eV per atom, from fcc Sr (space group Fm-3m), hcp Ti (space group P6_3/mmc) and O₂ molecules.", "Magnetism: no moments survive from a start with parallel spins.", "Band gap (optB88-vdW): 1.94 eV, indirect, from the zone-boundary point k = (0.5, 0.5, 0) to Γ. The least direct gap is 2.20 eV, at Γ. Here k is in the reciprocal axes of the conventional cell."]}, "run_times": {"this_calculation": ["VASP, optB88-vdW single point, 2 runs (12 atoms): 47 s (49 k-points, spin-polarised, light settings) and 50 s (128 k-points) on 16 vCPUs.", "The learned potential PET-OMat, finite-difference Hessian to precondition DFT's relaxation (12 atoms): 10 s on 4 vCPUs (AMD EPYC).", "VASP, optB88-vdW relaxation (12 atoms, 49 k-points, 3 steps): 86 s on 16 vCPUs (Intel Xeon).", "VASP, optB88-vdW single point with band energies (12 atoms, 64 k-points, bands at 76 k-points): 93 s on 16 vCPUs (Intel Xeon).", "Together these used 74 vCPU-minutes."]}}